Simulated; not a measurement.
{"formula": "Y3Ru2Rh", "space_group": "P4/mmm", "property": "optical response and colour of a metal", "method": {"name": "r²SCAN", "program": "dft", "known_error": "In our tests on 21 metals, its reflectance near 633 nm missed the measured one by 4 percentage points in the median, but by 19 to 28 in copper, TiN and AuAl₂, and in an earlier test by 38 in VN."}, "notes": ["The spectrum is that of independent particles, without local fields or spin–orbit coupling. The free electrons' damping isn't calculated, but taken as 0.1 eV. The transitions between bands are smeared by 0.1 eV, and their lifetimes, which would smooth peaks and dips, are left out.", "A reflectance is a flat surface's at normal incidence, and the colour is that of its mirror reflection in daylight. They and ε are means over polarisations. The film is free-standing and has that mean ε, and the sunlight is AM1.5G. The sphere is far smaller than the wavelength, and a value for a range is a mean over photon energy.", "The lowest plasmon is taken as the first energy at which ε₁ rises through zero with an ε₂ under 2, or under 5 if that zero is sharp. The strongest peak of energy loss can lie far higher. Over 8 eV ε₁ often grazes zero, so the plasmon can be many eV wide, and another zero could have counted. Its energy hasn't been tested against measurement."], "values": {"unscreened_plasma_energy_of_free_electrons_eV": 5.78, "least_unscreened_plasma_energy_over_polarisations_eV": 5.56, "polarisation_of_plasmon_and_onset": "none, as they are those of the mean ε", "lowest_plasmon_eV": 11.53, "interband_onset_eV": null, "reflectance_percent": {"450 nm": 38, "550 nm": 43, "633 nm": 50, "650 nm": 51}, "permittivity_at_633_nm": {"ε1": -2.4, "ε2": 12}, "interband_ε2": {"0.5 eV": 63, "0.75 eV": 21, "1 eV": 9.5, "1.25 eV": 12, "1.5 eV": 12, "2 eV": 11, "3 eV": 9.7, "5 eV": 9.7}, "plasmonic_quality_−ε1/ε2_at_633_nm": 0.2, "colour_CIELAB": {"L*": 72, "a*": 4, "b*": 7, "C*": 8}, "sunlight_absorbed_by_an_opaque_piece_percent": 41, "daylight_through_a_10_nm_film_percent": 39, "width_of_hyperbolic_range_eV": 0.0, "absorption_of_a_small_sphere_in_water_um2_per_um3": {"400 to 700 nm": 20, "700 to 1350 nm": 7.9}, "mean_interband_ε2_from_800_to_2500_nm": 18}, "structure": {"cell": {"a": 3.403, "c": 10.167}, "sites": [["Y", "1a", 0, 0, 0], ["Y", "2g", 0, 0, 0.3304], ["Ru", "2h", 0.5, 0.5, 0.1683], ["Rh", "1d", 0.5, 0.5, 0.5]], "relaxed_in": "r²SCAN", "starting_structure": "a calculated one from the Alexandria database"}, "ground_state": {"method": "r²SCAN", "program": "dft", "energy_above_hull_meV_per_atom": 12, "magnetic_order": "none"}, "notes_on_the_results": {"notes": ["The free electrons' plasma energy is 5.78 eV (5.9 across c and 5.6 along c). The mean ε₁ first rises through zero at 2.27 eV, but with an ε₂ of 10 that is too damped to count as a plasmon. The lowest zero that is sharp, or has little loss, is the plasmon at 11.53 eV.", "Up to 8 eV, the mean ε₂ of the transitions between bands has a local peak of 16 at 4.0 eV. It is already over 1 at 0.3 eV, the lowest energy that is looked at, so no onset is given. A clear window, in which it stays under 1 just above the plasmon, is looked for only where the plasmon lies under 5 eV.", "At 633 nm, depending on the polarisation, it reflects 48% across c and 54% along c, a contrast of 5 points by the unrounded values.", "The absorption of a small sphere of it in water has no strong, clear peak between 0.5 and 5 eV, but rises to 55 μm² per μm³ by 5 eV. The sphere's plasmon needs ε₁ near −3.5 and a small ε₂.", "From 4.16 eV to 4.41 eV, ε₁ is negative for one polarisation and positive for another, and that is the widest of several such stretches. But to count as hyperbolic it has to be larger in size than ε₂ in both, and no such range is 0.05 eV wide. Within that stretch it comes nearest at 4.31 eV, where ε is 1.1 + 15i across c and −1.1 + 15i along c."]}, "run_times": {"this_property": ["r²SCAN single point with independent-particle optics (6 atoms, 486 k-points, 107 bands, k·p interpolation between the k-points): 64 s on 4 vCPUs (AMD EPYC)."]}}